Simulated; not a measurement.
{"material": "amorphous MgAl₂O₄", "defect": "Hf in place of Al", "method": "These results are calculated by density functional theory, in the hybrid HSE06 unless a key names another functional. The film is modelled by 6 periodic cells, with no surface, which were chosen from 8 for a low energy and a wide gap. First the learned potential PET-MAD-S 1.6 quenched them from the melt at about 60 K/ps, with springs to keep hot anions from pairing. r²SCAN then aged each by keeping whichever of over 100 local disturbances lowered it, and r²SCAN+rVV10 relaxed it to zero stress. Plain r²SCAN then relaxed its atoms once more. Each site is a random Al atom of a cell. The film only relaxes about the defect, and isn't melted or annealed with it, so an impurity that was there during growth may be bonded otherwise. Our plane-wave PAW DFT code relaxed each charge at fixed volume and spin, first in r²SCAN (500 eV) from distorted starts and from the neighbouring charges' structures, and then in HSE06 (450 eV) from the best of those, at the k-point (¼, ¼, ¼), with Γ too for the band edges. Spin–orbit coupling and zero-point motion are left out. Charged cells have Kumagai and Oba's correction, and vertical levels that of Gake et al., both in our own code, with the film's dielectric constants from perturbation theory in r²SCAN, at Γ in one to three of its cells.", "known_error": "In our tests, mostly on vacancies, H and main-group guests in oxides and nitrides, a site's thermodynamic level in HSE06 moved by 0.05 eV in VASP at the same structures (root mean square), by 0.2 in a cell four times as large, and by 0.2 with 60% more starts, which moved a mean of six sites by 0.1. Most hardly moved, and a few by 1 eV or more. Those starts moved HSE06's vertical levels by 0.4 eV, and formation energies in both HSE06 and r²SCAN by 0.2, apart from two sites in Si₃N₄. Where we compared them, HSE06's gaps of such cells lay from about 1.5 eV under measured ones (SiO₂ and AlN) to about 1 over (Nb₂O₅), so whether a level near an edge is in a real film's gap isn't settled.", "check_against_measurements": "In HSE06, eleven vertical levels in amorphous oxides were 0.9 eV from measured absorption, photoemission and detrapping energies (root mean square), which misses our bar of 0.6, though an absorption also has the attraction that these leave out. The error in a change was 1.2 eV, against 2.1 for predicting none. HSE06's thermodynamic levels in two silicate glasses failed against redox potentials in melts: under 80% of pairs were in order, and changes were worse than predicting none. A melt compensates each charge and these cells don't, and the errors follow the defect's charge, by about 1 eV for each unit.", "definitions": "A level is the Fermi level at which two relaxed charges are equal in energy, whatever barrier lies between them. A vertical level keeps the atoms of its first charge, and has no attraction between electron and hole. Each method's edges are its own highest filled and lowest empty levels of the same cell with nothing added. They can be tail states, and they and the film's own traps can lie on the miscoordinated atoms that a fast quench leaves. U is the level at which a charge gains an electron less that at which it loses one. It is given only at sites where every carrier is on or beside the defect, and the spin on the Hf changes in both steps with no bond between anions made or broken, so its mean needn't be the difference of the mean levels. A carrier counts as spread if under about half of it lies in a sphere of 15 atoms' volume. So small a cell can't hold a shallow, hydrogen-like state. A state with no unpaired electron is spin-restricted. Each method has its own state of each charge, which is the lowest that it found, except that one with a spread carrier has to be 0.7 eV lower to count, and one with a carrier trapped elsewhere 0.5 eV. Charges that weren't tried can be lower, as the film itself can trap further carriers. A bond is any contact within 0.45 Å of the covalent radii's sum that no third atom bridges at over 80°. Formation energies have the Fermi level at the method's own valence edge, and exchange atoms with hcp Hf and fcc Al. They leave out what the glass itself gained, where undoing the defect shows a gain. If the Hf held all the change, its formal valence would be the charge plus 3. An atom's spin or share is that in its Voronoi cell.", "charges_tried": ["+1", "0", "−1"], "site": "4 of 6", "place_angstrom": [7.35, 6.23, 4.12], "bonds_of_the_Al_that_was_there_in_r2scan": "O at 1.77, O at 1.86, O at 1.86, O at 1.89, O at 2.00 Å", "the_host_cells_atoms_by_number_of_bonds_in_r2scan": {"Al": {"4": 17, "5": 12, "6": 1}, "Mg": {"4": 2, "5": 10, "6": 3}, "O": {"3": 31, "4": 28, "5": 1}}, "structure_before_relaxing_made_from_the_r2scan_host": {"lattice_angstrom": [[10.444, 0.222, -0.094], [0.224, 10.214, -0.147], [-0.093, -0.145, 10.696]], "positions_angstrom": {"Al1": [1.56, 7.45, 5.1], "Al2": [9.04, 6.85, 1.68], "Al3": [9.81, 1.46, 1.77], "Al4": [3.2, 3.42, 0.84], "Al5": [8.44, 3.86, 2.87], "Al6": [8.09, 1.88, 8.45], "Al7": [9.81, 1.36, 4.62], "Al8": [9.14, 6.56, 6.67], "Al9": [1.12, 4.91, 5.64], "Al10": [6.88, 1.6, 2.47], "Al11": [9.56, 4.02, 7.74], "Al12": [4.34, 8.57, 5.95], "Al13": [4.89, 1.39, 5.29], "Al14": [9.99, 6.61, 9.59], "Al15": [1.63, 2.19, 6.66], "Al16": [5.8, 3.65, 0.7], "Al17": [0.41, 9.26, 9.66], "Al18": [5.21, 4.76, 3.37], "Al19": [2.48, 5.48, 3.13], "Al20": [4.63, 5.59, 9.39], "Al21": [2.87, 0.14, 8.32], "Al22": [5.43, 0.89, 10.17], "Al23": [9.54, 8.55, 4.09], "Al24": [2.09, 7.3, 8.08], "Al25": [6.61, 6.91, 7.16], "Al26": [8.11, 9.04, 8.88], "Al27": [4.19, 0.54, 2.51], "Al28": [6.11, 6.61, 1.08], "Al29": [0.45, 1.93, 9.69], "Mg30": [7.06, 9.34, 1.25], "Mg31": [1.3, 8.36, 2.09], "Mg32": [10.09, 9.68, 6.64], "Mg33": [7.19, 3.07, 5.45], "Mg34": [5.02, 8.3, 9.54], "Mg35": [2.17, 4.36, 9.06], "Mg36": [2.09, 2.47, 3.36], "Mg37": [4.05, 5.4, 6.24], "Mg38": [6.93, 9.64, 4.4], "Mg39": [0.44, 4.18, 1.06], "Mg40": [4.25, 7.99, 2.67], "Mg41": [4.82, 2.73, 8.03], "Mg42": [2.34, 0.21, 0.55], "Mg43": [2.3, 10.03, 4.06], "Mg44": [2.82, 6.97, 0.18], "O45": [9.09, 5.72, 8.35], "O46": [3.42, 5.05, -0.1], "O47": [1.19, 6.08, 9.14], "O48": [3.03, 9.58, 2.22], "O49": [10.14, 7.71, 5.7], "O50": [7.15, 3.19, 1.75], "O51": [6.05, 5.21, 0.01], "O52": [2.13, 6.29, 6.5], "O53": [0.07, 0.75, 0.32], "O54": [0.87, 3.11, 7.97], "O55": [8.77, 2.72, 4.21], "O56": [1.8, 3.33, 5.32], "O57": [7.84, 7.93, 4.11], "O58": [1.18, 5.92, 4.21], "O59": [5.8, 6.38, 2.85], "O60": [5.37, 2.8, 6.18], "O61": [1.35, 0.5, 9.12], "O62": [10.02, 5.01, 6.24], "O63": [6.7, 9.49, 9.87], "O64": [6.29, 1.48, 4.11], "O65": [3.06, 1.74, 1.6], "O66": [0.76, 8.47, 8.05], "O67": [2.63, 6.87, 2.15], "O68": [5.97, 6.66, 8.73], "O69": [1.65, 8.66, 0.1], "O70": [5.64, 9.43, 2.85], "O71": [3.16, 1.57, 7.33], "O72": [8.26, 0.61, 2.05], "O73": [6.42, 1.73, 8.91], "O74": [8.63, 5.62, 2.92], "O75": [0.89, 8.78, 4.16], "O76": [5.43, 9.94, 5.75], "O77": [9.87, 8.18, 2.36], "O78": [3.94, -0.04, 9.73], "O79": [4.83, 7.7, 0.66], "O80": [3.22, 8.86, 7.28], "O81": [6.76, 4.44, 4.1], "O82": [4.64, 3.85, 2.01], "O83": [7.59, 6.01, 5.95], "O84": [9.02, 10.15, 4.85], "O85": [0.5, 1.07, 3.29], "O86": [0.56, 0.92, 6.05], "O87": [10.03, 6.04, 0.49], "O88": [8.81, 0.24, 8.41], "O89": [9.7, 3.21, 1.79], "O90": [2.01, 4.08, 2.23], "O91": [7.96, 8.05, 7.43], "O92": [8.31, 2.92, 7.04], "O93": [5.66, 0.99, 1.31], "O94": [7.58, 7.48, 1.01], "O95": [4.03, 4.53, 8.05], "O96": [3.52, 1.23, 4.17], "O97": [3.22, 8.22, 4.66], "O98": [5.18, 7.06, 6.16], "O99": [3.52, 7.06, 9.07], "O100": [1.53, 3.05, 10.5], "O101": [9.43, 8.31, 9.82], "O102": [4.6, 2.6, 10.32], "O103": [3.79, 5.1, 4.29], "O104": [9.31, 2.89, 9.31], "Hf105": [7.35, 6.23, 4.12]}}, "gap_in_hse06_ev": 5.07, "gap_in_r2scan_ev": 3.99, "levels": [{"charges": "+1/0", "above_valence_edge_in_hse06_ev": 5.54, "below_conduction_edge_in_hse06_ev": -0.47, "above_valence_edge_in_r2scan_ev": 4.17, "notes_on_hse06": ["Here it lies above the conduction edge, so charge 0 is at best metastable."]}, {"charges": "0/−1", "above_valence_edge_in_hse06_ev": 4.33, "below_conduction_edge_in_hse06_ev": 0.74, "above_valence_edge_in_r2scan_ev": 3.95, "notes_on_hse06": ["Here a carrier lies mainly on the film's atoms beyond the defect's first neighbours at charge −1, in a trap that the film has anyway or that the defect made."]}, {"charges": "+1/−1", "above_valence_edge_in_hse06_ev": 4.94, "below_conduction_edge_in_hse06_ev": 0.13, "above_valence_edge_in_r2scan_ev": 4.06, "notes_on_hse06": ["Here a carrier lies mainly on the film's atoms beyond the defect's first neighbours at charge −1, in a trap that the film has anyway or that the defect made."]}], "vertical_levels": [{"from_charge": "0", "to_charge": "+1", "above_valence_edge_in_hse06_ev": 3.87, "below_conduction_edge_in_hse06_ev": 1.2}], "states_in_hse06": [{"charge": "+1", "unpaired_electrons": 0, "lowest_of_the_charges_tried_at_fermi_levels": "below 4.94 eV", "formation_energy_in_r2scan_ev": -3.4, "correction_included_in_hse06_ev": 0.48, "bonds_of_the_added_Hf": "O at 2.00, O at 2.12, O at 2.15, O at 2.16, O at 2.17, O at 2.26, O at 2.28 Å", "other_minima": [{"uncorrected_energy_over_this_in_hse06_ev": 0.37, "unpaired_electrons": 0}], "unpaired_electrons_tried_in_either_method": [0], "starts": {"HSE06": 2, "r²SCAN": 9}, "largest_force_ev_per_angstrom": 0.041, "relaxed_positions_of_atoms_that_moved_over_0.15_angstrom": {"Al1": [1.94, 7.43, 5.12], "Al2": [9.13, 7.0, 1.77], "Al7": [9.72, 1.49, 4.65], "Al8": [8.96, 6.35, 6.86], "Al9": [1.07, 5.04, 5.74], "Al10": [6.83, 1.71, 2.34], "Al11": [9.54, 3.92, 7.89], "Al12": [4.59, 8.77, 5.83], "Al13": [4.88, 1.55, 5.17], "Al18": [5.24, 4.83, 3.24], "Al24": [1.98, 7.16, 8.14], "Al28": [6.15, 6.68, 0.95], "Mg31": [1.39, 8.35, 1.87], "Mg32": [10.33, 9.86, 6.58], "Mg33": [7.23, 3.45, 5.61], "Mg34": [4.9, 8.32, 9.44], "Mg36": [2.0, 2.34, 3.17], "Mg37": [3.87, 4.41, 6.07], "Mg38": [6.96, 9.92, 4.33], "Mg43": [2.15, 10.03, 4.15], "O45": [9.02, 5.55, 8.54], "O47": [1.08, 5.96, 9.09], "O49": [9.16, 7.24, 5.31], "O54": [0.82, 3.02, 8.11], "O55": [8.74, 2.88, 4.28], "O56": [2.04, 3.59, 5.65], "O57": [7.8, 8.33, 3.55], "O59": [5.77, 6.45, 2.71], "O60": [5.26, 2.98, 6.11], "O62": [10.03, 4.96, 6.41], "O64": [6.18, 1.64, 3.94], "O68": [5.72, 6.69, 8.59], "O75": [0.8, 8.72, 4.97], "O76": [5.55, 10.22, 5.71], "O77": [10.12, 8.24, 2.52], "O80": [3.58, 8.92, 7.25], "O83": [7.4, 5.6, 6.29], "O86": [0.58, 1.11, 5.99], "O87": [10.15, 6.13, 0.62], "O91": [7.98, 7.83, 7.57], "O97": [3.37, 8.32, 4.61], "O98": [5.81, 7.49, 5.68], "O104": [9.26, 2.76, 9.39], "Hf105": [7.36, 6.55, 4.34]}}, {"charge": "0", "unpaired_electrons": 1, "carriers": "on or beside the defect", "formation_energy_in_r2scan_ev": 0.77, "bonds_of_the_added_Hf": "O at 1.99, O at 2.04, O at 2.15, O at 2.21, O at 2.23, O at 2.30 Å", "atoms_with_most_spin": [{"atom": "Hf105", "spin": 0.43}], "other_minima": [{"uncorrected_energy_over_this_in_hse06_ev": -0.46, "unpaired_electrons": 1, "carriers": "some trapped elsewhere in the film"}, {"uncorrected_energy_over_this_in_hse06_ev": -0.2, "unpaired_electrons": 1, "carriers": "some spread over the cell"}], "unpaired_electrons_tried_in_either_method": [1], "starts": {"HSE06": 3, "r²SCAN": 13}, "largest_force_ev_per_angstrom": 0.023, "relaxed_positions_of_atoms_that_moved_over_0.15_angstrom": {"Al1": [1.91, 7.45, 5.01], "Al8": [9.14, 6.4, 6.81], "Al9": [1.16, 5.1, 5.78], "Al12": [4.54, 8.74, 5.92], "Al13": [4.88, 1.54, 5.18], "Al15": [1.74, 2.29, 6.71], "Al26": [8.11, 9.0, 9.04], "Mg32": [9.74, 9.3, 6.75], "Mg36": [1.98, 2.29, 3.07], "Mg37": [4.01, 4.51, 6.07], "Mg38": [6.94, 9.82, 4.41], "Mg43": [2.28, 10.11, 4.19], "O45": [9.09, 5.6, 8.47], "O49": [9.85, 7.57, 5.7], "O52": [2.13, 6.47, 6.5], "O54": [0.81, 2.96, 8.06], "O56": [2.18, 3.7, 5.79], "O57": [7.84, 8.19, 3.93], "O59": [5.73, 6.34, 2.66], "O60": [5.28, 2.95, 6.12], "O68": [5.83, 6.74, 8.69], "O75": [0.97, 8.73, 4.34], "O76": [5.47, 10.2, 5.75], "O80": [3.43, 8.9, 7.28], "O81": [6.78, 4.31, 3.96], "O83": [7.56, 5.77, 6.28], "O84": [9.14, 10.18, 4.98], "O85": [0.43, 0.94, 3.17], "O86": [0.9, 1.16, 5.7], "O91": [8.06, 7.99, 7.58], "O96": [3.5, 1.35, 4.08], "O97": [3.43, 8.31, 4.64], "O98": [5.79, 7.54, 5.86], "Hf105": [7.13, 6.39, 4.38]}}, {"charge": "−1", "unpaired_electrons": 0, "carriers": "some trapped elsewhere in the film", "lowest_of_the_charges_tried_at_fermi_levels": "above 4.94 eV", "formation_energy_in_r2scan_ev": 4.72, "correction_included_in_hse06_ev": 0.03, "bonds_of_the_added_Hf": "O at 1.96, O at 2.09, O at 2.13, O at 2.17, O at 2.17, O at 2.21, O at 2.31 Å", "shortest_new_or_shortened_unbridged_contacts_between_the_films_cations": ["Al12–Al25 at 2.53 Å"], "trapped_pairs": [{"what": "a pair of electrons", "mainly_on": [{"atom": "Al25", "share": 0.27, "from_the_added_atom_angstrom": 3.2, "bonds": "O at 1.74, O at 1.84, O at 1.85, Al at 2.53 Å"}, {"atom": "Al12", "share": 0.23, "from_the_added_atom_angstrom": 3.8, "bonds": "O at 1.79, O at 1.88, O at 1.89, O at 1.93, Al at 2.53 Å"}, {"atom": "O98", "share": 0.11, "from_the_added_atom_angstrom": 2.0, "bonds": "Al at 1.89, Hf at 1.96, Mg at 2.03 Å"}]}], "other_minima": [{"uncorrected_energy_over_this_in_hse06_ev": 0.48, "unpaired_electrons": 0}], "unpaired_electrons_tried_in_either_method": [0, 2], "starts": {"HSE06": 3, "r²SCAN": 19}, "largest_force_ev_per_angstrom": 0.03, "relaxed_positions_of_atoms_that_moved_over_0.15_angstrom": {"Al1": [2.01, 7.46, 5.17], "Al2": [9.18, 7.0, 1.78], "Al8": [8.84, 6.45, 6.86], "Al9": [1.02, 5.09, 5.75], "Al12": [4.65, 8.55, 6.04], "Al13": [4.86, 1.49, 5.19], "Al15": [1.62, 2.31, 6.75], "Al16": [5.8, 3.5, 0.67], "Al18": [5.3, 4.8, 3.2], "Al25": [6.33, 7.1, 7.25], "Al28": [6.23, 6.57, 0.83], "Mg30": [7.21, 9.2, 1.44], "Mg31": [1.51, 8.32, 1.84], "Mg32": [10.31, 9.83, 6.56], "Mg33": [7.18, 3.23, 5.5], "Mg36": [2.0, 2.32, 3.13], "Mg37": [3.89, 4.45, 6.07], "Mg40": [4.41, 7.96, 2.65], "Mg44": [2.96, 6.95, 0.14], "O45": [9.1, 5.64, 8.52], "O49": [9.18, 7.3, 5.29], "O51": [6.04, 5.05, -0.05], "O56": [2.01, 3.64, 5.66], "O57": [7.98, 8.3, 3.3], "O58": [1.32, 6.02, 4.27], "O59": [5.86, 6.35, 2.6], "O60": [5.22, 2.95, 6.1], "O68": [6.01, 6.55, 8.87], "O69": [1.77, 8.65, -0.07], "O70": [5.61, 9.56, 2.73], "O74": [8.79, 5.65, 2.87], "O75": [0.86, 8.74, 4.94], "O76": [5.35, 10.19, 5.79], "O77": [10.27, 8.22, 2.48], "O80": [3.09, 8.88, 7.12], "O83": [7.25, 5.82, 6.3], "O86": [0.54, 1.15, 6.03], "O87": [10.22, 6.18, 0.6], "O91": [7.95, 7.93, 7.59], "O93": [5.64, 1.17, 1.27], "O94": [7.75, 7.4, 0.84], "O97": [3.46, 8.24, 4.62], "O98": [6.06, 7.82, 5.01], "O103": [3.93, 5.13, 4.21], "Hf105": [7.39, 6.57, 4.31]}}]}